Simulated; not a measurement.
{"formula": "Ge5Si11", "space_group": "Cm", "property": "self-trapping of a carrier as a small polaron", "of": {"carrier": "electron"}, "method": {"name": "r²SCAN supercell at one k-point, searched from several distortions in PBEsol, with the carrier's self-interaction avoided by taking its energy from an orbital of the distorted, neutral cell and its forces from a run with a twentieth of it", "program": "VASP 6.6.1, with our DFT code for the permittivities", "known_error": "In 34 cases in oxides and halides, of which only three were free holes, it agreed with measurement on whether a carrier traps itself."}, "notes": ["A starting distortion around a single atom was calculated for Si, and for no other element.", "Only a few of the crystal's bonds and sites were distorted, so a trap elsewhere isn't ruled out."], "structure": {"cell": {"a": 27.809, "b": 3.895, "c": 13.492, "beta": 113.83}, "sites": [["Ge", "2a", 0, 0, 0], ["Ge", "2a", 0.028, 0, 0.3565], ["Ge", "2a", 0.1241, 0, 0.4375], ["Ge", "2a", 0.4036, 0, 0.1725], ["Ge", "2a", 0.528, 0, 0.6073], ["Ge", "2a", 0.6534, 0, 0.0443], ["Ge", "2a", 0.7478, 0, 0.6263], ["Ge", "2a", 0.7795, 0, 0.4808], ["Ge", "2a", 0.8702, 0, 0.0582], ["Ge", "2a", 0.9038, 0, 0.9169], ["Si", "2a", 0.0295, 0, 0.8557], ["Si", "2a", 0.1222, 0, 0.9321], ["Si", "2a", 0.1537, 0, 0.7935], ["Si", "2a", 0.1549, 0, 0.2944], ["Si", "2a", 0.2475, 0, 0.3697], ["Si", "2a", 0.2467, 0, 0.8731], ["Si", "2a", 0.279, 0, 0.2312], ["Si", "2a", 0.2797, 0, 0.7366], ["Si", "2a", 0.372, 0, 0.3137], ["Si", "2a", 0.3721, 0, 0.8071], ["Si", "2a", 0.4039, 0, 0.6694], ["Si", "2a", 0.497, 0, 0.7498], ["Si", "2a", 0.4976, 0, 0.2463], ["Si", "2a", 0.5304, 0, 0.1109], ["Si", "2a", 0.623, 0, 0.1881], ["Si", "2a", 0.6228, 0, 0.6863], ["Si", "2a", 0.6539, 0, 0.5482], ["Si", "2a", 0.7482, 0, 0.1236], ["Si", "2a", 0.7762, 0, 0.9805], ["Si", "2a", 0.8741, 0, 0.5619], ["Si", "2a", 0.9033, 0, 0.4206], ["Si", "2a", 0.9959, 0, 0.4966]], "relaxed_in": "r²SCAN", "starting_structure": "a calculated one from the Open Quantum Materials Database"}, "values": {"trapping_energy_eV": 0.0}, "ground_state": {"method": "r²SCAN", "program": "our DFT code", "energy_above_hull_meV_per_atom": 7, "magnetic_order": "none"}, "notes_on_the_results": {"notes": ["The supercell has 96 atoms, and its images lie 11.7 Å apart. In that cell, at one mean-value k-point, away from Γ, VASP relaxed two starting distortions with PBEsol, in which none bound the electron, and then the likeliest of them with r²SCAN. In r²SCAN, at that k-point, the undistorted cell's lowest empty orbital is 54% on Si and 46% on Ge, counting only what lies within spheres about the atoms, which would miss much of it if it is s-like.", "No self-trapped electron was found. From the likeliest starting structure it spread too far to count as localised in both functionals, even when the forces that it exerts on the atoms were artificially increased. So the trapping energy is given as 0. A large polaron, wider than the cell, isn't ruled out.", "The remaining notes are on the crystal's structure and ground state.", "At its size, the gap in r²SCAN is typically 20 to 40% too narrow, by our tests, and can be under half the real one."]}, "run_times": {"this_property": ["Our DFT code, r²SCAN single point (32 atoms, 20 k-points): 22 s on 4 vCPUs (AMD EPYC).", "Our DFT code, r²SCAN DFPT Γ-point phonons, permittivity and Born charges with their ground state (32 atoms, 80 k-points, further k-points of its own for the field's response): 23 min on 16 vCPUs (AMD EPYC)."]}}